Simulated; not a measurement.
{"formula": "RuPtGa2", "space_group": "P4/mmm", "property": "electric field gradients and quadrupole couplings", "method": {"name": "r²SCAN", "program": "dft", "known_error": "These runs use's own PAW data, which differ from the ground state's."}, "notes": ["The gradients are for atoms at rest. Vzz is the tensor's principal value of largest size. A coupling is the size of eQVzz/h, for the isotope's tabulated quadrupole moment Q (Stone, IAEA, INDC(NDS)-0833, 2021).", "Spin–orbit coupling is left out, which can move the gradients at and beside Pt. In our tests it moved some heavy elements' by next to nothing, and Bi's in Bi₂Se₃ by over half.", "We haven't compared a gradient at Pt with measurement, so the known error doesn't cover it."], "caution": "Some of these results are doubtful; see the notes after them.", "structure": {"cell": {"a": 4.199, "c": 3.176}, "sites": [["Ru", "1a", 0, 0, 0], ["Pt", "1c", 0.5, 0.5, 0], ["Ga", "2e", 0, 0.5, 0.5]], "relaxed_in": "r²SCAN", "starting_structure": "a calculated one from the Alexandria database"}, "values": {"sites": {"Ru": {"Vzz_1e21_V_per_m2": 3.26, "asymmetry": 0.0, "isotope": "101Ru", "quadrupole_coupling_size_MHz": 36.2, "highest_NQR_line_MHz": 10.9}, "Pt": {"Vzz_1e21_V_per_m2": 16.9, "asymmetry": 0.0, "Vzz_axis": "along c"}, "Ga": {"Vzz_1e21_V_per_m2": 3.22, "asymmetry": 0.24, "isotope": "69Ga", "quadrupole_coupling_size_MHz": 13.3, "highest_NQR_line_MHz": 6.72}}}, "ground_state": {"method": "r²SCAN", "program": "dft", "energy_above_hull_meV_per_atom": 29, "magnetic_order": "none"}, "notes_on_the_results": {"notes": ["By Löwdin's projections in the DFT code, Pt's d orbitals hold 9.01 electrons, and dxy + dx²−y² − (dxz + dyz)/2 − dz² is −0.09, with z along the axis of Vzz. These counts move charge from anions to cations, so they compare only between sites with like neighbours, and to about 0.03 electron. A positive imbalance makes Vzz more positive, but uneven p orbitals, which aren't counted, often outweigh it.", "The gradient at Pt is what is left of large parts that cancel.", "At Ru and Ga, a coarser mesh of k-points may change the gradient by up to a quarter, or by 0.04 × 10²¹ V/m² where it is small.", "The remaining notes are on the crystal's structure and ground state.", "Learned potentials relaxed some other structures of this formula and put them higher, and DFT didn't calculate them, so one may still be lower."]}, "run_times": {"this_property": ["r²SCAN single point with electric field gradients (4 atoms, 17,328 k-points): 47 s on 4 vCPUs (Intel Xeon).", "r²SCAN single point with electric field gradients on a coarser k-mesh as a check (4 atoms, 6,800 k-points): 46 s on 4 vCPUs (Intel Xeon).", "r²SCAN single point (4 atoms, 3,630 k-points): 20 s on 4 vCPUs (AMD EPYC).", "Together these used 7.5 vCPU-minutes."]}}